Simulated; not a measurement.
{"formula": "CaAuF5", "space_group": "P-1", "property": "dielectric response", "method": {"name": "r²SCAN perturbation theory, at 0 K", "program": "dft", "known_error": "In our tests against measurements, in r²SCAN, electronic permittivities under 5, in transition metals' compounds, were typically 10% off (4 crystals), and static ones under 20 were 4% off (85, mostly measured at room temperature)."}, "notes": ["The indices and the reflectance, at normal incidence, hold well below the gap and above the vibrations, and the polarisability is by Clausius and Mossotti's relation. A single permittivity is a mean over directions, and the single index and the reflectance follow from the mean electronic permittivity. The principal indices are listed lowest first, and the birefringence is their spread.", "Tensors have x along a and y in the plane of a and b, and a Born tensor is that of the atom at its site's listed position, with a row for each direction of the field. An element's sites are numbered in the structure's order.", "The listed frequencies are harmonic, at Γ and transverse, with each degenerate set given once. Stability away from Γ wasn't calculated.", "The values leave out spin–orbit coupling.", "The remaining notes are on the crystal's structure and ground state.", "In our tests on compounds of Rh, Ir, Pd, Pt or Au with oxygen or a halogen, the gap in r²SCAN was typically 30 to 50% narrower than HSE06's, which may itself be too wide.", "With spin–orbit coupling a gap in r²SCAN is usually too narrow, so it needn't be nearer the real one than the gap without."], "values": {"static_permittivity": 6.43, "electronic_permittivity": 2.27, "ionic_permittivity": 4.16, "refractive_index": 1.51, "principal_refractive_indices": [1.394, 1.546, 1.572], "birefringence": 0.178, "reflectance_below_the_gap": 0.041, "electronic_polarisability_Å3_per_formula_unit": 8.42, "static_permittivity_tensor": [[4.03, -0.56, -0.44], [-0.56, 6.35, 1.05], [-0.44, 1.05, 8.91]], "electronic_permittivity_tensor": [[2.27, -0.22, -0.1], [-0.22, 2.13, -0.07], [-0.1, -0.07, 2.4]], "born_charges_e": [{"site": "Ca", "mean": 2.56, "tensor": [[2.61, -0.21, -0.33], [0, 2.42, 0.14], [-0.06, -0.31, 2.66]]}, {"site": "Au", "mean": 2.2, "tensor": [[2.11, -0.9, -0.26], [-0.91, 1.77, -0.39], [-0.34, -0.25, 2.72]]}, {"site": "F1", "mean": -1.24, "tensor": [[-1.91, 0.01, 0.03], [0, -0.85, -0.11], [-0.01, -0.04, -0.96]]}, {"site": "F2", "mean": -0.89, "tensor": [[-0.38, 0.09, -0.13], [0.06, -0.89, 0.61], [-0.11, 0.68, -1.4]]}, {"site": "F3", "mean": -0.87, "tensor": [[-1.03, 0.46, 0.41], [0.39, -0.78, -0.43], [0.31, -0.38, -0.8]]}], "infrared_active_frequencies_cm-1": [62, 81, 105, 166, 188, 219, 227, 274, 300, 473, 575, 595], "permittivity_that_each_adds": [1.52, 0.19, 0.57, 0.54, 0.35, 0.09, 0.11, 0.13, 0.14, 0.22, 0.13, 0.16], "other_optical_frequencies_cm-1": [80, 122, 179, 245, 558, 604], "highest_polar_longitudinal_frequency_cm-1": 657}, "structure": {"cell": {"a": 4.29, "b": 5.083, "c": 5.957, "alpha": 93.4, "beta": 101.71, "gamma": 109.5}, "sites": [["Ca", "1a", 0, 0, 0], ["Au", "1g", 0, 0.5, 0.5], ["F", "1d", 0.5, 0, 0], ["F", "2i", 0.1045, 0.3839, 0.7992], ["F", "2i", 0.2023, 0.2574, 0.3706]], "relaxed_in": "r²SCAN", "starting_structure": "a calculated one, made by putting other elements into a structure from the Materials Project or the Crystallography Open Database and relaxing it with the learned potential PET-OMat"}, "ground_state": {"method": "r²SCAN", "program": "dft", "energy_above_hull_meV_per_atom": 68, "magnetic_order": "none"}, "notes_on_the_results": {"notes": ["Of the 4.16 that the ions add to the mean permittivity, 1.52 comes from the vibration at 62 cm⁻¹ (kinetic energy 92% F), 0.57 from that at 105 cm⁻¹ (92% F) and 0.54 from that at 166 cm⁻¹ (74% Ca, 13% F and 12% Au). The polar vibrations' mean frequency, weighted by what each adds and taken over inverse squares, is 90 cm⁻¹.", "The lowest optical vibration's kinetic energy is 92% F, and the highest one's 100% F.", "The structure's symmetry forbids piezoelectricity."]}, "run_times": {"this_property": ["r²SCAN DFPT Γ-point phonons, permittivity and Born charges with their ground state (7 atoms, 80 k-points, further k-points of its own for the field's response): 21 s on 16 vCPUs (Intel Xeon)."]}}